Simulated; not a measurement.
{"formula": "MnIn3Br5", "space_group": "I4/mcm", "property": "electric field gradients and quadrupole couplings", "method": {"name": "r²SCAN+U+rVV10 (U = 1.7 eV on Mn)", "program": "dft", "known_error": "In our tests on 74 crystals, none a known magnet or with a U, 83 quadrupole couplings lay typically 10% from the measured ones, but small ones can be far off, and in four salts with nearly degenerate d orbitals Fe's Mössbauer splittings were mostly 1.6 to 3 times too large."}, "notes": ["The gradients are for atoms at rest. Vzz is the tensor's principal value of largest size. A coupling is the size of eQVzz/h, for the isotope's tabulated quadrupole moment Q (Stone, IAEA, INDC(NDS)-0833, 2021). A site's number counts its element's sites in the structure's order.", "Spin–orbit coupling is left out, which can move the gradients at and beside In. In our tests it moved some heavy elements' by next to nothing, and Bi's in Bi₂Se₃ by over half.", "The gradients are those of the magnetic state, whose order, uneven filling of the orbitals or slight distortion can give a site a gradient or an asymmetry that the structure's symmetry forbids. Where it makes a site's atoms differ, the largest is given. An NQR line leaves out the hyperfine field of that order, which would split it.", "The remaining notes are on the crystal's structure and ground state.", "In our tests on five chlorides and bromides, the gap in r²SCAN with a U was up to 1.5 eV too narrow.", "r²SCAN+U+rVV10 can choose the wrong magnetic order, or give one to a crystal that really has none."], "structure": {"cell": {"a": 8.257, "c": 16.106}, "sites": [["Mn", "4b", 0, 0.5, 0.25], ["In", "4a", 0, 0, 0.25], ["In", "8h", 0.1458, 0.6458, 0], ["Br", "4c", 0, 0, 0], ["Br", "16l", 0.1672, 0.6672, 0.3483]], "relaxed_in": "r²SCAN+U+rVV10 (U = 1.7 eV on Mn)", "starting_structure": "a calculated one from the Alexandria database"}, "values": {"sites": {"Mn": {"Vzz_1e21_V_per_m2": -1.76, "asymmetry": 0.0, "isotope": "55Mn", "quadrupole_coupling_size_MHz": 14.0, "highest_NQR_line_MHz": 4.2}, "In1": {"Vzz_1e21_V_per_m2": 1.72, "asymmetry": 0.0, "isotope": "115In", "quadrupole_coupling_size_MHz": 32.1, "highest_NQR_line_MHz": 5.35}, "In2": {"Vzz_1e21_V_per_m2": 4.39, "asymmetry": 0.74, "isotope": "115In", "quadrupole_coupling_size_MHz": 81.9, "highest_NQR_line_MHz": 13.0}, "Br1": {"Vzz_1e21_V_per_m2": -12.8, "asymmetry": 0.0, "Vzz_axis": "along c", "isotope": "79Br", "quadrupole_coupling_size_MHz": 95.3, "highest_NQR_line_MHz": 47.6}, "Br2": {"Vzz_1e21_V_per_m2": 15.0, "asymmetry": 0.13, "Vzz_axis": "towards a neighbouring Mn", "isotope": "79Br", "quadrupole_coupling_size_MHz": 112, "highest_NQR_line_MHz": 56.1}}}, "ground_state": {"method": "r²SCAN+U+rVV10", "program": "dft", "energy_above_hull_meV_per_atom": 41, "magnetic_order": "antiferromagnetic"}, "notes_on_the_results": {"notes": ["By Löwdin's projections, Br1's p orbital along the axis of Vzz holds 1.90 electrons, and the two across it 1.74 each on average; Br2's p orbital along the axis of Vzz holds 1.76 electrons, and the two across it 1.84 each on average. These counts move charge from anions to cations, so they compare only between sites with like neighbours, and to about 0.03 electron. In our tests an imbalance of under 0.2 electron followed the gradient poorly."]}, "run_times": {"this_property": ["r²SCAN+U+rVV10 single point with electric field gradients (18 atoms, 75 k-points, spin-polarised): 37 s on 16 vCPUs (Intel Xeon).", "r²SCAN+U+rVV10 single point (18 atoms, 75 k-points, spin-polarised): 24 s on 16 vCPUs (AMD EPYC).", "Together these used 16 vCPU-minutes."]}}